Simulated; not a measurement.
{"formula": "Mg3Al", "space_group": "P6_3/mmc", "property": "orbital make-up of the electronic states", "method": {"name": "r²SCAN, with Löwdin's projections of the states", "program": "our DFT code", "known_error": "In our tests on 61 crystals, our DFT code and VASP agreed within 0.05 eV on a centre and 1 point on a share nine times in ten, but another choice of orbitals often changes a share by 10 to 60% of itself, and typically moves a centre by 0.1 eV, or by 0.3 for an early metal's d and 0.7 for a metal's p."}, "notes": ["Our DFT code projects the states on free atoms' orbitals, made orthogonal by Löwdin's method, and our own script averages over energy, so counts and shares are approximate.", "A shell's centre is the mean energy of the middle 80% of its filled states, over all its element's atoms, and its marks are the means around their 10% and 90% points. Its count includes its share of the bonds, so a formally empty shell has one too.", "Energies are from the Fermi level, and states are counted down to −17 eV. A shell may have gaps between its marks, so its centre is a mean and needn't be a level. Weight in a distant band can pull a mark far out, and the centre too.", "Densities of states are of both spins, and are converged to about 5%, except beside narrow peaks and in dips. Those at the Fermi level are averaged over about 0.1 eV, so beside a steep edge they take in its tail."], "caution": "Some of these results are doubtful; see the notes after them.", "values": {"filled_shells": {"Al 3p": {"electrons_per_atom": 3.5, "centre_eV": -2.61, "lower_mark_eV": -5.2, "upper_mark_eV": -0.7}}, "states_at_the_fermi_level_per_eV_per_atom": 0.47, "mean_states_per_eV_per_atom_in_ranges_from_the_fermi_level": {"−1.5 to 0 eV": 0.34, "−0.3 to 0 eV": 0.4, "0 to 0.3 eV": 0.45, "0 to 1.5 eV": 0.41}, "shares_at_the_fermi_level_percent": {"Al 3p": 36, "the rest": 64}, "states_at_the_fermi_level_per_eV_per_atom_of_its_element": {"Al 3p": 0.67}}, "structure": {"cell": {"a": 6.155, "c": 5.023}, "sites": [["Mg", "6h", 0.8304, 0.6608, 0.25], ["Al", "2c", "1/3", "2/3", 0.25]], "relaxed_in": "r²SCAN", "starting_structure": "a calculated one from the Open Quantum Materials Database"}, "ground_state": {"method": "r²SCAN", "program": "our DFT code", "energy_above_hull_meV_per_atom": 19, "magnetic_order": "none"}, "notes_on_the_results": {"notes": ["Within 1.5 eV of the Fermi level the density of states, per eV and atom and averaged over about 0.1 eV, is highest (0.47) at +0.05 eV. Within 1.5 eV of the Fermi level it is lowest (0.28) at −0.50 eV.", "The rest of the states lies in shells that aren't named, such as most elements' outer s, or in no orbital, as between the atoms. At the Fermi level it is so large that the named shells are a poor description. Most metals' empty p shells aren't projected on, so their neighbours' counts and shares take in part of that weight."]}, "run_times": {"this_property": ["Our DFT code, r²SCAN single point with density of states (8 atoms, 7×7×7 k-mesh, 13×13×13 k-mesh for the density of states): 20 s on 4 vCPUs (AMD EPYC)."]}}